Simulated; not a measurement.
{"formula": "Ca2ScPt4Si3", "space_group": "P-4m2", "property": "orbital make-up of the electronic states", "method": {"name": "r²SCAN, with Löwdin's projections of the states", "program": "our DFT code", "known_error": "In our tests on 61 crystals, our DFT code and VASP agreed within 0.05 eV on a centre and 1 point on a share nine times in ten, but another choice of orbitals often changes a share by 10 to 60% of itself, and typically moves a centre by 0.1 eV, or by 0.3 for an early metal's d and 0.7 for a metal's p."}, "notes": ["Our DFT code projects the states on free atoms' orbitals, made orthogonal by Löwdin's method, and our own script averages over energy, so counts and shares are approximate.", "A shell's centre is the mean energy of the middle 80% of its filled states, over all its element's atoms, and its marks are the means around their 10% and 90% points. Its count includes its share of the bonds, so a formally empty shell has one too.", "Energies are from the Fermi level, and states are counted down to −12 eV, or −17 for Sc 3d and Si 3p. A shell may have gaps between its marks, so its centre is a mean and needn't be a level. Weight in a distant band can pull a mark far out, and the centre too.", "Densities of states are of both spins, and are converged to about 5%, except beside narrow peaks and in dips. Those at the Fermi level are averaged over about 0.1 eV, so beside a steep edge they take in its tail.", "The rest of the states lies in shells that aren't named, such as most elements' outer s, or in no orbital, as between the atoms. Most metals' empty p shells aren't projected on, so their neighbours' counts and shares take in part of that weight.", "The empty d shell of Ca is projected on for the shares, and not for the counts.", "The d shells of Ca and Sc are wide enough to take in part of the neighbours' states, so their weight in the filled states and at the Fermi level can be too high.", "These states are calculated without spin–orbit coupling, which would split Pt 5d."], "values": {"filled_shells": {"Sc 3d": {"electrons_per_atom": 1.9, "centre_eV": -2.77, "lower_mark_eV": -5.8, "upper_mark_eV": -0.3}, "Pt 5d": {"electrons_per_atom": 9.1, "centre_eV": -4.16, "lower_mark_eV": -6.0, "upper_mark_eV": -2.4}, "Si 3p": {"electrons_per_atom": 3.2, "centre_eV": -3.85, "lower_mark_eV": -6.5, "upper_mark_eV": -0.6}}, "states_at_the_fermi_level_per_eV_per_atom": 0.43, "mean_states_per_eV_per_atom_in_ranges_from_the_fermi_level": {"−1.5 to 0 eV": 0.43, "−0.3 to 0 eV": 0.53, "0 to 0.3 eV": 0.47, "0 to 1.5 eV": 0.44}, "shares_at_the_fermi_level_percent": {"Si 3p": 27, "Pt 5d": 27, "Ca 3d": 14, "Sc 3d": 13, "the rest": 20}, "states_at_the_fermi_level_per_eV_per_atom_of_its_element": {"Ca 3d": 0.3, "Sc 3d": 0.55, "Pt 5d": 0.29, "Si 3p": 0.39}}, "structure": {"cell": {"a": 4.175, "c": 10.519}, "sites": [["Ca", "2g", 0, 0.5, 0.2623], ["Sc", "1a", 0, 0, 0], ["Pt", "1c", 0.5, 0.5, 0.5], ["Pt", "1d", 0, 0, 0.5], ["Pt", "2g", 0, 0.5, 0.8491], ["Si", "1b", 0.5, 0.5, 0], ["Si", "2g", 0, 0.5, 0.6245]], "relaxed_in": "r²SCAN", "starting_structure": "a calculated one from the Alexandria database"}, "ground_state": {"method": "r²SCAN", "program": "our DFT code", "energy_above_hull_meV_per_atom": 71, "magnetic_order": "none"}, "notes_on_the_results": {"notes": ["Within 1.5 eV of the Fermi level the density of states, per eV and atom and averaged over about 0.1 eV, is highest (0.70) at −0.30 eV. It stays above half of that from −0.78 to +1.18 eV. Within 1.5 eV of the Fermi level it is lowest (0.26) at +1.35 eV."]}, "run_times": {"this_property": ["Our DFT code, r²SCAN single point with density of states, 2 runs (10 atoms, 324 k-points, 1,792-point k-mesh for the density of states): 25 to 31 s each on 16 vCPUs (AMD EPYC).", "Of these, the runs added for the analysis of the shells (methods run: r²SCAN) used 8.3 vCPU-minutes.", "Of these, the runs added for the analysis of the Fermi level (methods run: r²SCAN) used 6.7 vCPU-minutes.", "A calculation may also rest on runs that weren't added for it."]}}